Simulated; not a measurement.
{"series": "A metal's adatom takes a ligand from the terrace and desorbs (the metal and its face: Ru on Ru(10-10); the element that it takes: F; the atoms of that element that it already has: 1; the atoms of that element on the cell's terrace: 1)", "what_changes": "its other ligands, which are O atoms", "about": "These values are gathered from the members' own records, and the series may have further members that aren't given here. A pair of members is compared in the methods that have both. The methods disagree on it if two put it in opposite orders, each by more than any stated margin, and it's otherwise too close to tell if one is within that margin. Signs are counted likewise. A percentage is null where the mean size is within the margin. Agreement between methods doesn't show that they're right.", "quantities": [{"quantity": "the barrier to the ligand's uptake, from the lowest earlier minimum, in eV"}, {"quantity": "the reaction energy of the ligand's uptake, to the lowest adsorbed product found, in eV", "methods_and_checks": ["Plane-wave PAW DFT on slabs in the DFT code, with no zero-point terms. A learned potential proposed the structures, r²SCAN+rVV10 converged them, and any other method is a single point on those. This sort of step hasn't been checked against measurements. In a related check of 14 measured bonds of H, O, Cl and I atoms to metals, r²SCAN+rVV10 overbound by a mean 12% (28% in the four with a halogen), where RPBE erred by 5%. The methods' agreement is therefore also counted without them."], "agreement": {"margin": 0.03, "rev-vdW-DF2 against r²SCAN+rVV10": {"on_each_pair's_order": {"agree": 2, "disagree": 0, "too_close_to_tell": 1}, "mean_difference": 0.0633, "mean_absolute_difference_as_percent_of_the_mean_size": 32.6}, "RPBE against r²SCAN+rVV10": {"on_each_pair's_order": {"agree": 1, "disagree": 2}, "mean_difference": 0.183, "mean_absolute_difference_as_percent_of_the_mean_size": 91.0}}}, {"quantity": "the desorption energy of the lowest adsorbed product found, in eV", "methods_and_checks": ["Plane-wave PAW DFT on slabs in the DFT code, with no zero-point terms. A learned potential proposed the structures, r²SCAN+rVV10 converged them, and any other method is a single point on those. This sort of step hasn't been checked against measurements. In a related check of 14 measured bonds of H, O, Cl and I atoms to metals, r²SCAN+rVV10 overbound by a mean 12% (28% in the four with a halogen), where RPBE erred by 5%. The methods' agreement is therefore also counted without them."], "agreement": {"margin": 0.03, "all methods but RPBE": {"on_each_pair's_order": {"agree": 3, "disagree": 0}}, "all methods": {"on_each_pair's_order": {"agree": 3, "disagree": 0}}, "rev-vdW-DF2 against r²SCAN+rVV10": {"on_each_pair's_order": {"agree": 3, "disagree": 0}, "mean_difference": -0.0933, "mean_absolute_difference_as_percent_of_the_mean_size": 5.8}, "RPBE against r²SCAN+rVV10": {"on_each_pair's_order": {"agree": 3, "disagree": 0}, "mean_difference": -1.59, "mean_absolute_difference_as_percent_of_the_mean_size": 27.8}}}, {"quantity": "the reaction energy, to the product in the gas, in eV", "methods_and_checks": ["Plane-wave PAW DFT on slabs in the DFT code, with no zero-point terms. A learned potential proposed the structures, r²SCAN+rVV10 converged them, and any other method is a single point on those. This sort of step hasn't been checked against measurements. In a related check of 14 measured bonds of H, O, Cl and I atoms to metals, r²SCAN+rVV10 overbound by a mean 12% (28% in the four with a halogen), where RPBE erred by 5%. The methods' agreement is therefore also counted without them."], "agreement": {"margin": 0.03, "rev-vdW-DF2 against r²SCAN+rVV10": {"on_each_pair's_order": {"agree": 3, "disagree": 0}, "mean_difference": -0.0333, "mean_absolute_difference_as_percent_of_the_mean_size": 5.9}, "RPBE against r²SCAN+rVV10": {"on_each_pair's_order": {"agree": 3, "disagree": 0}, "mean_difference": -1.41, "mean_absolute_difference_as_percent_of_the_mean_size": 23.4}}}]}